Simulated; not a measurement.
{"formula": "Pd2Au3Zn4", "space_group": "C2/m", "property": "electric field gradients and quadrupole couplings", "method": {"name": "r²SCAN", "program": "our DFT code", "known_error": "These runs use's own PAW data, which differ from the ground state's."}, "notes": ["The gradients are for atoms at rest. Vzz is the tensor's principal value of largest size. A coupling is the size of eQVzz/h, for the isotope's tabulated quadrupole moment Q (Stone, IAEA, INDC(NDS)-0833, 2021). A site's number counts its element's sites in the structure's order.", "Spin–orbit coupling is left out, which can move the gradients at and beside Au. In our tests it moved some heavy elements' by next to nothing, and Bi's in Bi₂Se₃ by over half."], "caution": "Some of these results are doubtful; see the notes after them.", "values": {"sites": {"Pd": {"Vzz_1e21_V_per_m2": 4.73, "asymmetry": 0.31, "isotope": "105Pd", "quadrupole_coupling_size_MHz": 75.5, "highest_NQR_line_MHz": 22.3}, "Au1": {"Vzz_1e21_V_per_m2": 17.3, "asymmetry": 0.05, "Vzz_axis": "at 48° to its shortest bond (to Zn)", "isotope": "197Au", "quadrupole_coupling_size_MHz": 228, "highest_NQR_line_MHz": 114}, "Au2": {"Vzz_1e21_V_per_m2": -6.84, "asymmetry": 0.78, "Vzz_axis": "at 51° to its shortest bond (to Zn)", "isotope": "197Au", "quadrupole_coupling_size_MHz": 90.4, "highest_NQR_line_MHz": 49.5}, "Zn1": {"Vzz_1e21_V_per_m2": 2.48, "asymmetry": 0.48, "isotope": "67Zn", "quadrupole_coupling_size_MHz": 7.32, "highest_NQR_line_MHz": 2.11}, "Zn2": {"Vzz_1e21_V_per_m2": -2.55, "asymmetry": 0.11, "isotope": "67Zn", "quadrupole_coupling_size_MHz": 7.52, "highest_NQR_line_MHz": 2.25}}}, "structure": {"cell": {"a": 8.265, "b": 4.02, "c": 8.337, "beta": 100.81}, "sites": [["Pd", "4i", 0.3354, 0, 0.7899], ["Au", "2a", 0, 0, 0], ["Au", "4i", 0.3341, 0, 0.4247], ["Zn", "4i", 0.0071, 0, 0.3318], ["Zn", "4i", 0.3335, 0, 0.1084]], "relaxed_in": "r²SCAN", "starting_structure": "a calculated one from the Alexandria database"}, "ground_state": {"method": "r²SCAN", "program": "our DFT code", "energy_above_hull_meV_per_atom": 7, "magnetic_order": "none"}, "notes_on_the_results": {"notes": ["At Au2, a coarser mesh of k-points changes the gradient by 5%.", "By Löwdin's projections in our DFT code, Au1's d orbitals hold 9.76 electrons, and dxy + dx²−y² − (dxz + dyz)/2 − dz² is −0.01, with z along the axis of Vzz; Au2's d orbitals hold 9.77 electrons, and dxy + dx²−y² − (dxz + dyz)/2 − dz² is 0.00, with z along the axis of Vzz. These counts move charge from anions to cations, so they compare only between sites with like neighbours, and to about 0.03 electron. A positive imbalance makes Vzz more positive, but uneven p orbitals, which aren't counted, often outweigh it.", "The gradient at Pd is what is left of large parts that cancel. In our repeats of gradients over 0.3 × 10²¹ V/m² that passed our other checks, our DFT code's and VASP's sizes differed by over a quarter at 3 of 36 sites of Pd.", "The gradient at Au1 and Au2 is less sure than the known error says. Those of linear gold(I) were 11 to 38% too small, and those of square-planar gold(III) up to 1.9 mm/s off, most of all where the measured one is near zero.", "At Pd, Zn1 and Zn2, a coarser mesh of k-points may change the gradient by up to a quarter, or by 0.04 × 10²¹ V/m² where it is small."]}, "run_times": {"this_property": ["Our DFT code, r²SCAN single point with electric field gradients (9 atoms, 2,880 k-points): 33 s on 16 vCPUs (Intel Xeon).", "Our DFT code, r²SCAN single point with electric field gradients on a coarser k-mesh as a check (9 atoms, 1,440 k-points): 1.8 min on 4 vCPUs (Intel Xeon).", "Our DFT code, r²SCAN single point (9 atoms, 648 k-points): 18 s on 16 vCPUs (AMD EPYC).", "Together these used 21 vCPU-minutes."]}}